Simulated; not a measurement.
{"formula": "Na2Ni2PtO6", "space_group": "C2/m", "property": "magnetic ground state among collinear orders", "method": {"name": "r²SCAN+U (U = 2.4 eV on Ni)", "program": "dft", "known_error": "On oxides and halides with a U in our tests, it told rightly whether a magnet has a net moment or is an antiferromagnet in 158 of 184, missed measured ordered moments by 0.3 μB on average, and gave an order to 10 of 11 that really have none. Its competing phases and elements may have used any of our builds. Put on one zero, their energies agreed within 0.13 meV per atom in nine of ten, but about one magnetic run in fifty ended in another state."}, "notes": ["The moments are spins alone, and a site's is that within a sphere whose radius is about 0.4 of its atom's shortest bond.", "A label such as O2 counts that element's sites, in the structure's order.", "The values with spin–orbit coupling rest on a further run, with no atom moved and the spins started along c. All the others leave it out.", "In our tests on oxides, the gap in r²SCAN with a U missed measured ones by 0.5 eV on average, and was about as often too wide as too narrow."], "caution": "Some of these results are doubtful; see the notes after them.", "structure": {"cell": {"a": 5.284, "b": 8.735, "c": 5.674, "beta": 109.19}, "sites": [["Na", "4g", 0, 0.1724, 0], ["Ni", "4h", 0, 0.3348, 0.5], ["Pt", "2c", 0, 0, 0.5], ["O", "4i", 0.2724, 0, 0.3219], ["O", "8j", 0.2156, 0.177, 0.6933]], "relaxed_in": "r²SCAN+U (U = 2.4 eV on Ni)", "starting_structure": "a calculated one from the Alexandria database"}, "values": {"magnetic_order": "antiferromagnetic", "kind_of_order_is_decided_in_this_method": true, "net_moment_μB_per_formula_unit": 0.0, "site_moments_μB": {"Ni": [1.02, -1.02], "O2": [0.13, -0.13]}, "with_spin_orbit": {"sizes_of_spin_moments_μB": {"Ni": 1.03}}, "without_it_on_the_same_k_points": {"sizes_of_spin_moments_μB": {"Ni": 1.02}}, "list_of_orders": [{"order": "spins opposed in all of the Ni–Ni pairs at 2.89 Å, all at 3.03 Å and none at 5.61 Å", "energy_meV_per_magnetic_atom": -5.6}, {"order": "spins opposed in none of the Ni–Ni pairs at 2.89 Å, all at 3.03 Å and all at 5.61 Å", "energy_meV_per_magnetic_atom": -5.4}, {"order": "the ground state's order (spins opposed in all of the Ni–Ni pairs at 2.89 Å, all at 3.03 Å and all at 5.61 Å)", "energy_meV_per_magnetic_atom": -5.3}, {"order": "spins opposed in none of the Ni–Ni pairs at 2.89 Å, all at 3.03 Å and none at 5.61 Å", "energy_meV_per_magnetic_atom": -4.9}, {"order": "parallel spins", "energy_meV_per_magnetic_atom": 0}]}, "ground_state": {"method": "r²SCAN+U", "program": "dft", "energy_above_hull_meV_per_atom": 8}, "notes_on_the_results": {"notes": ["By their coarse meshes of k-points, the list's energies can be several meV off.", "Spins are opposed in all of the Ni–Ni pairs at 2.89 Å and in all at 3.03 Å. The spins form alternating (010) layers, 1.5 to 2.9 Å apart.", "This is the lowest state found from 13 collinear starts. The list's distances and energies, per Ni, are from rougher runs with fewer k-points, on the structure relaxed from parallel spins. With the full k-points, and relaxed only where that promised a gain, this state lies 5.4 meV per Ni below parallel spins. Relaxing this order promised next to no gain, so its structure is the one to which the parallel start relaxed. The order that is lowest in the list has no final run to set against this one, so the pattern of the opposed spins is in doubt. In rougher runs, whose k-points may differ, another magnetic order lies only 0.1 meV per Ni below the one that is given, and has a gap in r²SCAN+U that is about 0.4 eV narrower. The list leaves out further states, from +0.6 up. In the list, the state at 0 is a metal.", "The electrons with a U may settle in several states, and this is the lowest that a search found in this cell."]}}